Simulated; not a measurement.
{"formula": "C6H4N4O3Zn", "space_group": "P2_1/c", "property": "point defect", "of": {"defect": "F on O's site", "site": ["O", "4e", 0.1616, 0.5051, 0.8585]}, "method": {"name": "r²SCAN+rVV10 supercell at one k-point, searched from several starting structures in PBEsol, corrected for its size, and set against HSE06's band edges", "program": "VASP 6.6.1, with our DFT code for the band edges and the permittivity, and pydefect 0.10.1 for the correction"}, "notes": ["Charges from +3 to −1 were calculated, in a supercell of 144 atoms whose images lie 10.0 Å apart. There, at one mean-value k-point, away from Γ, VASP relaxed 17 defect structures with PBEsol, and then, with r²SCAN+rVV10, the best at each charge that the defect held. A relaxation stops, often at its first step in the second functional, once it is predicted to gain under 4 meV more in the first or 8 meV in the second, and that gain is counted. One that runs out of steps may have up to 50 meV left. The size correction (after Kumagai and Oba) uses a static permittivity of 3.8 to 5.2 by axis. Of three sites it is on the one that is lowest at a charge of +1, by 0.07 and 0.87 eV in PBEsol. Its other charges were started only there, and on another site its levels may differ.", "Only the nearest neighbours are listed, so longer bonds may be left out.", "The remaining notes are on the crystal's structure and ground state.", "r²SCAN makes azides too stable beside N₂. So an azide can seem stable though the real one would release energy by giving off N₂.", "The gap in r²SCAN+rVV10 is typically 20 to 30% too narrow, by our tests."], "caution": "Some of these results are doubtful; see the notes after them.", "values": {"stable_charges": null, "transition_levels": null, "formation_energy_with_fermi_level_at_valence_band_top_eV": null, "formation_energy_with_fermi_level_in_mid_gap_eV": null}, "structure": {"cell": {"a": 8.023, "b": 6.039, "c": 15.501, "beta": 99.05}, "sites": [["Zn", "4e", 0.0827, 0.0982, 0.2287], ["C", "4e", 0.1175, 0.6396, 0.9123], ["C", "4e", 0.1983, 0.7058, 0.5627], ["C", "4e", 0.2103, 0.6235, 0.0042], ["C", "4e", 0.3161, 0.0552, 0.5295], ["C", "4e", 0.397, 0.6174, 0.1684], ["C", "4e", 0.41, 0.0563, 0.6126], ["O", "4e", 0.0068, 0.7109, 0.3964], ["O", "4e", 0.1616, 0.5051, 0.8585], ["O", "4e", 0.2884, 0.5469, 0.699], ["N", "4e", 0.1285, 0.0899, 0.7757], ["N", "4e", 0.2472, 0.0575, 0.8327], ["N", "4e", 0.291, 0.7124, 0.6431], ["N", "4e", 0.3609, 0.022, 0.8852], ["H", "4e", 0.1207, 0.56, 0.5482], ["H", "4e", 0.3265, 0.1884, 0.484], ["H", "4e", 0.4689, 0.63, 0.2333], ["H", "4e", 0.4964, 0.1898, 0.634]], "relaxed_in": "r²SCAN+rVV10", "starting_structure": "a measured one from the Crystallography Open Database"}, "ground_state": {"method": "r²SCAN+rVV10", "program": "our DFT code", "energy_above_hull_meV_per_atom": 365, "magnetic_order": "none"}, "notes_on_the_results": {"notes": ["The band edges are HSE06's, by our DFT code, 4.2 eV apart. Aligned by the mean electrostatic potential, HSE06's valence-band top lies 0.56 eV below r²SCAN+rVV10's, and its conduction-band bottom 0.41 eV above r²SCAN+rVV10's, whose gap is 3.26 eV with the supercell's settings. Unless it is said below, a deep level stays put while those edges move, so its depth changes by that edge's shift.", "The defect's levels aren't settled, since at a charge of −1 a run didn't finish or didn't settle.", "The study goes on without counting those runs of the defect, so none of the numbers below is settled. As the Fermi level rises through the gap, the defect's charge goes from +1 to 0. (+1/0) lies 2.72 eV above the valence-band top and 1.50 eV below the conduction-band bottom. A missing state could only deepen the donor level.", "At a charge of +1, it has 1 C at 1.36 Å, where O had 1 C at 1.25 Å. At a charge of 0, with one unpaired electron and 70% of the atoms' spin on four C and one O, it has 1 C at 1.40 Å, where O had 1 C at 1.25 Å, and lies 0.4 Å off the site.", "Formation energy, not settled: 1.39 eV with the Fermi level in mid-gap (−0.72 eV at the valence-band top and 2.00 eV at the conduction-band bottom), with chemical potentials, counted from the elements at 0 K, of −3.50 eV for F and −2.39 eV for O, in equilibrium with elemental C, solid C₃H₆N₆, solid ZnCO₃ from the Materials Project, solid ZnO from the Materials Project and solid (NH₄)₂ZnF₄ (structure by analogy). By these energies the crystal can't form from H₂, N₂ and O₂ at 1000 K and 1 bar (−0.71 eV for H, −1.03 eV for N and −1.10 eV for O), so, of the growths that its competing phases allow, the one that needs the least of those gases is taken, whether or not it is the best. Where the energy is below zero, the defect would form until it had moved the Fermi level. These energies put the crystal 365 meV per atom above its competing phases of other formulas, so it is taken as level with them, which narrows the chemical potentials' range or fixes them.", "At a charge of 0 the defect can capture a hole from the valence-band top, which frees 2.72 eV. Its luminescence isn't settled, since its levels aren't, so these numbers are only for information. The atoms then move, by 3.3 amu^½ Å in mass-weighted distance, and give 0.58 eV to phonons, so the emission peaks at 2.14 eV. Of that relaxation, 0.16 eV is the correction for the cell's size, mostly for the ions' polarisation beyond it. The motion and its forces are only those within the cell. By the forces that set off that motion, the phonons' mean energy is 131 meV, and so the Huang–Rhys factor is 4.4. That makes the band 0.65 eV wide at half its height in the cold, and 0.65 eV at 300 K. The two states' parabolas cross 2.0 eV up, which is the classical barrier to capture without light. Any error in HSE06's gap passes into these energies.", "At a charge of −1 at least one starting structure didn't settle, or rearranged the whole cell, and is left out. At a charge of −1 the extra electrons spread widely from each of the search's usual starting structures that settled in PBEsol, whose conduction band lies too low. So three distorted starting structures were relaxed again at a k-point where that band lies 0.06 eV higher. None gave a settled structure with those electrons localised in the gap. A DX centre isn't ruled out."], "on_the_method": {"known_error": "Twenty donors' levels were 0.15 eV from measured ones on average, but the seven deeper than 0.1 eV were 0.4 off and the worst 1.4; formation energies were 0.5 eV off for Schottky and Frenkel pairs, nearly all in halides, and a like calculation of neutral oxygen vacancies was 0.8 eV off."}}, "run_times": {"this_property": ["Our DFT code, r²SCAN single point, 2 runs (72 atoms): 9 s (12 k-points) and 19 s (48 k-points) on 16 vCPUs (AMD EPYC).", "Our DFT code, r²SCAN single point with band energies, 4 runs (72 atoms): from 14 s (32 k-points, bands at 4 k-points) to 33 s (12 k-points, bands at 61 k-points) on 16 vCPUs (AMD EPYC), summing to 99 s.", "Our DFT code, HSE06 single point with band energies (72 atoms, 9 k-points, bands at 5 k-points): 7.0 min on 16 vCPUs (AMD EPYC).", "Our DFT code, r²SCAN DFPT Γ-point phonons, permittivity and Born charges with their ground state (72 atoms, 12 k-points, further k-points of its own for the field's response): 4.0 min on 16 vCPUs (AMD EPYC).", "pydefect, finite-size charge corrections, 17 runs: 2 to 4 s each on 4 vCPUs (AMD EPYC), summing to 51 s.", "Its runs, timed or not, include those on the perfect crystal, and any on an element, but not those behind its hull of competing phases."]}}